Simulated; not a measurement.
{"formula": "YPd14Au", "space_group": "P4/mmm", "property": "Bader charges", "method": {"name": "r²SCAN, with Bader's analysis of the density", "program": "our DFT code", "known_error": "In our tests on over 100 crystals, our DFT code's and VASP's mean charges of an element differed by 0.01 e in the median, and by about 0.3 e at most, in perchlorates, where our DFT code's match a calculation with all the electrons."}, "notes": ["Sites are numbered by element in the order of the structure's list, and are given only where an element's atoms differ by 0.05 e or more.", "A Bader charge is not an oxidation state: in a salt it's usually smaller, and in an alloy it also counts how the atoms share the space.", "Our own script averages the atoms' charges, and gives any maximum of the density on a bond between two like atoms of a non-metal or metalloid to those atoms.", "Electrons between the atoms, as in an electride, count as an atom's unless the density has a maximum there.", "The values leave out spin–orbit coupling."], "values": {"mean_charges_e": {"Y": 1.72, "Pd": -0.11, "Au": -0.18}, "charges_of_unlike_sites_e": {"Pd1": -0.01, "Pd2": -0.02, "Pd3": -0.02, "Pd4": -0.23, "Pd5": -0.13}, "mean_basin_volumes_Å3": {"Y": 12.6, "Pd": 15.7, "Au": 17.5}}, "structure": {"cell": {"a": 5.589, "c": 8.002}, "sites": [["Y", "1a", 0, 0, 0], ["Pd", "1b", 0, 0, 0.5], ["Pd", "1d", 0.5, 0.5, 0.5], ["Pd", "2e", 0, 0.5, 0.5], ["Pd", "2f", 0, 0.5, 0], ["Pd", "8r", 0.2513, 0.2513, 0.256], ["Au", "1c", 0.5, 0.5, 0]], "relaxed_in": "r²SCAN", "starting_structure": "a calculated one from the Alexandria database"}, "ground_state": {"method": "r²SCAN", "program": "our DFT code", "energy_above_hull_meV_per_atom": 13, "magnetic_order": "none"}, "run_times": {"this_property": ["Our DFT code, r²SCAN single point with Bader charges (16 atoms, 864 k-points): 35 s on 16 vCPUs (AMD EPYC)."]}}